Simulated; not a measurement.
{"formula": "Ca3TaO6", "space_group": "R-3", "property": "shifts of the vibrations at Γ with pressure", "method": {"name": "harmonic modes at Γ, from force constants by displacements in r²SCAN, in cells with 2% less and more volume, with the shape and atoms relaxed, in the same magnetic order", "program": "The DFT code, with our own scripts for the modes and their slopes", "known_error": "In our only test on a metal, Sb, the slope was nearly twice the measured one, while in 14 insulators without moments, half of 62 measured slopes, all under 10 cm⁻¹ per GPa, were met within 0.4."}, "notes": ["A Grüneisen parameter is −d ln ν/d ln V, and a slope is that times the frequency over the bulk modulus, both at zero pressure and 0 K.", "In our tests, two codes' Grüneisen parameters differed by up to 0.15 for lines above 170 cm⁻¹, and mostly by up to 0.4 for those from 90 to 150, and none under 90 was compared. For a line near 90 cm⁻¹ that pressure softens fast, they were −5.9 and −4.4.", "In our tests on 20 non-magnetic metals in r²SCAN, 1.5 times the k-points along each axis changed the highest line's Grüneisen parameter by 3% or less in 18, and by 10 and 14% in the other two.", "The k-points can move a metal's low modes far: in our tests a denser mesh raised one by half in one metal, and made a large imaginary one real in another.", "Wavevectors q are in the reciprocal axes of the conventional cell.", "The values leave out spin–orbit coupling.", "The remaining notes are on the crystal's structure and ground state.", "r²SCAN can give a metal moments that are too large, or that the real one lacks, and can choose the wrong order."], "caution": "Some of these results are doubtful; see the notes after them.", "structure": {"cell": {"a": 9.479, "c": 11.057}, "sites": [["Ca", "18f", 0.0396, 0.2688, 0.206], ["Ta", "3a", 0, 0, 0], ["Ta", "3b", 0, 0, 0.5], ["O", "18f", 0.0259, 0.179, 0.892], ["O", "18f", 0.0284, 0.1905, 0.4038]], "relaxed_in": "r²SCAN", "starting_structure": "a calculated one from the Alexandria database"}, "values": {"highest_mode_slope_cm-1_per_GPa": 5.3, "highest_mode_gruneisen_parameter": 0.79, "least_gruneisen_parameter_of_modes_from_50_cm-1": 0.2, "modes": [{"frequency_cm-1": 50, "symmetry": "Eu", "allowed_in": "infrared", "gruneisen_parameter": 7.8, "slope_cm-1_per_GPa": 3.5, "kinetic_energy_and_motion": "Ta 87%; shifts TaO₆ groups"}, {"frequency_cm-1": 64, "symmetry": "Au", "allowed_in": "infrared", "gruneisen_parameter": 0.2, "slope_cm-1_per_GPa": 0.1, "kinetic_energy_and_motion": "Ta 84%; shifts TaO₆ groups"}, {"frequency_cm-1": 69, "symmetry": "Eu", "allowed_in": "infrared", "gruneisen_parameter": 0.7, "slope_cm-1_per_GPa": 0.4, "kinetic_energy_and_motion": "Ta 36%, Ca 35%, O 29%"}, {"frequency_cm-1": 94, "symmetry": "Au", "allowed_in": "infrared", "gruneisen_parameter": 2.7, "slope_cm-1_per_GPa": 2.3, "kinetic_energy_and_motion": "Ta 56%, Ca 24%, O 20%"}, {"frequency_cm-1": 148, "symmetry": "Au", "allowed_in": "infrared", "gruneisen_parameter": 0.3, "slope_cm-1_per_GPa": 0.3, "kinetic_energy_and_motion": "Ca 64%, O 29%"}, {"frequency_cm-1": 154, "symmetry": "Eu", "allowed_in": "infrared", "gruneisen_parameter": 1.2, "slope_cm-1_per_GPa": 1.7, "kinetic_energy_and_motion": "Ca 49%, O 30%, Ta 21%"}, {"frequency_cm-1": 166, "symmetry": "Eg", "allowed_in": "Raman", "gruneisen_parameter": 3.4, "slope_cm-1_per_GPa": 5.2, "kinetic_energy_and_motion": "Ca 84%, O 16%"}, {"frequency_cm-1": 190, "symmetry": "Ag", "allowed_in": "Raman", "gruneisen_parameter": 1.21, "slope_cm-1_per_GPa": 2.1, "kinetic_energy_and_motion": "Ca 91%"}, {"frequency_cm-1": 208, "symmetry": "Ag", "allowed_in": "Raman", "gruneisen_parameter": 1.53, "slope_cm-1_per_GPa": 2.9, "kinetic_energy_and_motion": "Ca 94%"}, {"frequency_cm-1": 213, "symmetry": "Eu", "allowed_in": "infrared", "gruneisen_parameter": 2.4, "slope_cm-1_per_GPa": 4.7, "kinetic_energy_and_motion": "Ca 73%, O 22%"}, {"frequency_cm-1": 213, "symmetry": "Eg", "allowed_in": "Raman", "gruneisen_parameter": 1.21, "slope_cm-1_per_GPa": 2.4, "kinetic_energy_and_motion": "Ca 62%, O 38%"}, {"frequency_cm-1": 214, "symmetry": "Ag", "allowed_in": "Raman", "gruneisen_parameter": 0.9, "slope_cm-1_per_GPa": 1.8, "kinetic_energy_and_motion": "Ca 56%, O 44%"}, {"frequency_cm-1": 226, "symmetry": "Eg", "allowed_in": "Raman", "gruneisen_parameter": 1.39, "slope_cm-1_per_GPa": 2.9, "kinetic_energy_and_motion": "O 78%, Ca 22%; turns TaO₆ groups"}, {"frequency_cm-1": 244, "symmetry": "Au", "allowed_in": "infrared", "gruneisen_parameter": 1.64, "slope_cm-1_per_GPa": 3.6, "kinetic_energy_and_motion": "Ca 85%"}, {"frequency_cm-1": 248, "symmetry": "Eu", "allowed_in": "infrared", "gruneisen_parameter": 2.1, "slope_cm-1_per_GPa": 4.7, "kinetic_energy_and_motion": "O 68%, Ca 30%"}, {"frequency_cm-1": 251, "symmetry": "Eg", "allowed_in": "Raman", "gruneisen_parameter": 2.01, "slope_cm-1_per_GPa": 4.6, "kinetic_energy_and_motion": "Ca 55%, O 45%"}, {"frequency_cm-1": 255, "symmetry": "Ag", "allowed_in": "Raman", "gruneisen_parameter": 1.68, "slope_cm-1_per_GPa": 3.9, "kinetic_energy_and_motion": "O 65%, Ca 35%; turns TaO₆ groups"}, {"frequency_cm-1": 258, "symmetry": "Au", "allowed_in": "infrared", "gruneisen_parameter": 1.42, "slope_cm-1_per_GPa": 3.3, "kinetic_energy_and_motion": "O 66%, Ca 34%"}, {"frequency_cm-1": 274, "symmetry": "Au", "allowed_in": "infrared", "gruneisen_parameter": 2.01, "slope_cm-1_per_GPa": 5.0, "kinetic_energy_and_motion": "O 91%; bends TaO₆ groups"}, {"frequency_cm-1": 274, "symmetry": "Eg", "allowed_in": "Raman", "gruneisen_parameter": 1.68, "slope_cm-1_per_GPa": 4.2, "kinetic_energy_and_motion": "Ca 72%, O 28%"}, {"frequency_cm-1": 281, "symmetry": "Eu", "allowed_in": "infrared", "gruneisen_parameter": 1.55, "slope_cm-1_per_GPa": 4.0, "kinetic_energy_and_motion": "O 75%, Ca 24%; bends TaO₆ groups"}, {"frequency_cm-1": 292, "symmetry": "Eu", "allowed_in": "infrared", "gruneisen_parameter": 1.39, "slope_cm-1_per_GPa": 3.7, "kinetic_energy_and_motion": "O 72%, Ca 27%; bends TaO₆ groups"}, {"frequency_cm-1": 296, "symmetry": "Ag", "allowed_in": "Raman", "gruneisen_parameter": 2.33, "slope_cm-1_per_GPa": 6.3, "kinetic_energy_and_motion": "O 84%, Ca 16%; turns TaO₆ groups"}, {"frequency_cm-1": 299, "symmetry": "Au", "allowed_in": "infrared", "gruneisen_parameter": 2.74, "slope_cm-1_per_GPa": 7.4, "kinetic_energy_and_motion": "O 69%, Ca 31%; bends TaO₆ groups"}, {"frequency_cm-1": 330, "symmetry": "Eu", "allowed_in": "infrared", "gruneisen_parameter": 2.03, "slope_cm-1_per_GPa": 6.1, "kinetic_energy_and_motion": "O 77%, Ca 22%"}, {"frequency_cm-1": 337, "symmetry": "Au", "allowed_in": "infrared", "gruneisen_parameter": 1.34, "slope_cm-1_per_GPa": 4.1, "kinetic_energy_and_motion": "O 87%; bends TaO₆ groups"}, {"frequency_cm-1": 379, "symmetry": "Ag", "allowed_in": "Raman", "gruneisen_parameter": 1.26, "slope_cm-1_per_GPa": 4.3, "kinetic_energy_and_motion": "O 94%; bends TaO₆ groups"}, {"frequency_cm-1": 386, "symmetry": "Ag", "allowed_in": "Raman", "gruneisen_parameter": 0.72, "slope_cm-1_per_GPa": 2.5, "kinetic_energy_and_motion": "O 98%; bends TaO₆ groups"}, {"frequency_cm-1": 387, "symmetry": "Eg", "allowed_in": "Raman", "gruneisen_parameter": 0.91, "slope_cm-1_per_GPa": 3.2, "kinetic_energy_and_motion": "O 98%; bends TaO₆ groups"}, {"frequency_cm-1": 422, "symmetry": "Eg", "allowed_in": "Raman", "gruneisen_parameter": 1.04, "slope_cm-1_per_GPa": 4.0, "kinetic_energy_and_motion": "O 98%; bends TaO₆ groups"}, {"frequency_cm-1": 445, "symmetry": "Au", "allowed_in": "infrared", "gruneisen_parameter": 1.45, "slope_cm-1_per_GPa": 5.9, "kinetic_energy_and_motion": "O 95%; stretches Ta–O antisymmetrically"}, {"frequency_cm-1": 501, "symmetry": "Eu", "allowed_in": "infrared", "gruneisen_parameter": 1.32, "slope_cm-1_per_GPa": 6.0, "kinetic_energy_and_motion": "O 97%; stretches Ta–O antisymmetrically"}, {"frequency_cm-1": 519, "symmetry": "Eu", "allowed_in": "infrared", "gruneisen_parameter": 1.31, "slope_cm-1_per_GPa": 6.2, "kinetic_energy_and_motion": "O 97%; stretches Ta–O antisymmetrically"}, {"frequency_cm-1": 536, "symmetry": "Au", "allowed_in": "infrared", "gruneisen_parameter": 1.24, "slope_cm-1_per_GPa": 6.0, "kinetic_energy_and_motion": "O 98%; stretches Ta–O antisymmetrically"}, {"frequency_cm-1": 543, "symmetry": "Eg", "allowed_in": "Raman", "gruneisen_parameter": 1.18, "slope_cm-1_per_GPa": 5.8, "kinetic_energy_and_motion": "O 99%; stretches Ta–O antisymmetrically"}, {"frequency_cm-1": 580, "symmetry": "Eg", "allowed_in": "Raman", "gruneisen_parameter": 1.13, "slope_cm-1_per_GPa": 6.0, "kinetic_energy_and_motion": "O 100%; stretches Ta–O antisymmetrically"}, {"frequency_cm-1": 694, "symmetry": "Ag", "allowed_in": "Raman", "gruneisen_parameter": 0.91, "slope_cm-1_per_GPa": 5.8, "kinetic_energy_and_motion": "O 100%; stretches Ta–O symmetrically"}, {"frequency_cm-1": 742, "symmetry": "Ag", "allowed_in": "Raman", "gruneisen_parameter": 0.79, "slope_cm-1_per_GPa": 5.3, "kinetic_energy_and_motion": "O 100%; stretches Ta–O symmetrically"}], "bulk_modulus_GPa": 110, "percent_change_of_axes_for_1_percent_of_volume": {"a": 0.29, "c": 0.42}}, "ground_state": {"method": "r²SCAN", "program": "dft", "energy_above_hull_meV_per_atom": 93, "magnetic_order": "ferromagnetic", "kind_of_order_is_decided_in_this_method": false}, "notes_on_the_results": {"notes": ["If it's really a metal, free electrons largely hide the infrared lines.", "Its harmonic spectrum, by frozen waves, has a mode of 23i cm⁻¹ at q = (0, 1/2, 1), so the crystal may distort at 0 K, and all of this is for the undistorted structure. r²SCAN can invent an imaginary mode in a magnetic metal: in our test it gave a stable ferromagnet (hcp Co) a large one, in two programs.", "The remaining notes are on the crystal's structure and ground state.", "The magnetic order is undecided, since the lowest states are too close to rank with confidence.", "The crystal's carriers and moments are those of holes in its anions' p bands. A functional without exact exchange spreads such holes too far, and so can a hybrid on the same symmetric structure. A real crystal would probably trap them, on single anions or in bonds between two, and not be a magnetic metal."]}, "run_times": {"this_property": ["r²SCAN relaxation in a fixed cell, 5 runs (20 atoms, 324 k-points, spin-polarised): from 34 s (1 step) to 53 s (4 steps) on 16 vCPUs (AMD EPYC), summing to 3.5 min.", "r²SCAN finite-difference Γ-point phonons with their ground state, 3 runs (20 atoms, 324 k-points, spin-polarised): 40 to 54 min each on 16 vCPUs (AMD EPYC), summing to 2.4 h.", "Together these used 40 vCPU-hours."]}}